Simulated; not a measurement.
{"formula": "CsRb2K2P4", "space_group": "C2/m", "property": "relaxed structure and formation energy", "method": {"name": "r²SCAN+rVV10", "program": "dft", "known_error": "On compounds with a large volume per atom in our tests, it missed measured formation enthalpies by 0.06 eV per atom and volumes by 1.7% on average. Its competing phases and elements may have used any of our builds. Put on one zero, their energies agreed within 0.13 meV per atom in nine of ten, but about one magnetic run in fifty ended in another state."}, "notes": ["A learned potential took the relaxation's first steps, and DFT finished it. No distortion of lower symmetry was looked for, except any that an order of spins or orbitals brings, so the crystal may be unstable against one.", "The hull is built from a list of measured and predicted phases of these elements, in the same method. Most of those were relaxed by a learned potential and then loosely by DFT, which in a few left the potential's cell as it was.", "A label such as P1 counts that element's sites, in the structure's order.", "Our list of phases has no other structure of this formula, so none was compared.", "Its gap is called direct or indirect in the zone of the magnetic cell, which is twice as large as the crystal's primitive cell and folds its bands.", "r²SCAN+rVV10 can choose the wrong magnetic order, or give one to a crystal that really has none."], "caution": "Some of these results are doubtful; see the notes after them.", "values": {"formation_energy_eV_per_atom": -0.539, "energy_above_hull_meV_per_atom": 6, "cohesive_energy_eV_per_atom": 2.59, "band_gap_eV": 0.15, "gap_is_direct": false, "least_direct_gap_eV": 0.49, "density_g_per_cm3": 3.04, "volume_Å3_per_atom": 30.74, "magnetic_order": "antiferromagnetic", "kind_of_order_is_decided_in_this_method": true, "net_moment_μB_per_formula_unit": 0.0, "dimensions_of_bonding": 3, "is_polar": false, "nearest_neighbours_Å": {"P–P": 2.18, "K–P": 3.34, "Rb–P": 3.43, "Cs–P": 3.65}, "neighbours": {"Cs": "4 P at 3.65 Å [CsP₄ square, angles 86 to 94°]", "Rb": "6 P at 3.43 to 3.61 Å", "K": "7 P at 3.34 to 3.48 Å", "P1": "2 P at 2.18 and 2.22 Å (111° apart), 5 K (2 at 3.40, 1 at 3.41 and 2 at 3.48 Å) and 2 Rb at 3.43 Å", "P2": "1 P at 2.18 Å, 2 K at 3.34 Å, 4 Rb (2 at 3.44, 1 at 3.52 and 1 at 3.61 Å) and 2 Cs at 3.65 Å"}, "shortest_distances_of_other_pairs_Å": {"Cs–Rb": 3.69, "Rb–K": 3.7, "K–K": 3.74, "Cs–K": 3.94}, "lowest_mixture_of_other_formulas": [{"formula": "CsRb4P4", "space_group": "C2/m", "share_of_atoms": 0.5, "formation_energy_eV_per_atom": -0.539, "structure_is_from": "OQMD"}, {"formula": "K5P4", "space_group": "C2/m", "share_of_atoms": 0.4, "formation_energy_eV_per_atom": -0.547, "structure_is_by_analogy": true}, {"formula": "Cs5P4", "space_group": "C2/m", "share_of_atoms": 0.1, "formation_energy_eV_per_atom": -0.573, "structure_is_from": "Alexandria"}], "energy_above_that_mixture_meV_per_atom": 6}, "structure": {"cell": {"a": 11.254, "b": 5.329, "c": 10.448, "beta": 117.99}, "sites": [["Cs", "2a", 0, 0, 0], ["Rb", "4i", 0.2476, 0, 0.8306], ["K", "4i", 0.1185, 0, 0.4202], ["P", "4i", 0.4086, 0, 0.3925], ["P", "4i", 0.4632, 0, 0.2177]], "relaxed_in": "r²SCAN+rVV10", "before_relaxation": {"source": "a calculated one from the Open Quantum Materials Database", "space_group": "C2/m", "cell": {"a": 11.62, "b": 5.264, "c": 10.523, "beta": 113.77}, "sites": [["Cs", "2a", 0, 0, 0], ["Rb", "4i", 0.2447, 0, 0.8203], ["K", "4i", 0.112, 0, 0.4101], ["P", "4i", 0.4124, 0, 0.4011], ["P", "4i", 0.4591, 0, 0.2179]]}}, "notes_on_the_results": {"notes": ["The formation energy is relative to bcc Cs, bcc Rb, bcc K and black P (measured enthalpies usually start from red P or else from white P, which lies higher).", "In r²SCAN+rVV10, a gap as narrow as this crystal's is often half the real one, or less."]}, "run_times": {"relaxation_and_ground_state": ["The learned potential PET-MAD, first guess at the structure, which DFT may not use (9 atoms): 17 s on 4 vCPUs (AMD EPYC).", "r²SCAN+rVV10 single point, 2 runs (9 atoms): 18 s (50 k-points, spin-polarised) and 20 s (144 k-points, light settings) on 4 vCPUs (Intel Xeon).", "r²SCAN+rVV10 single point, 12 runs: from 7 s (18 atoms, 72 k-points, spin-polarised, light settings) to 54 s (18 atoms, 192 k-points, spin-polarised) on 16 vCPUs, summing to 4.1 min.", "r²SCAN+rVV10 relaxation (9 atoms, 144 k-points, spin-polarised, 9 steps): 14 s on 16 vCPUs (AMD EPYC).", "r²SCAN+rVV10 single point with band energies, 3 runs (18 atoms, 192 k-points, spin-polarised): from 21 s (bands at 53 k-points) to 54 s (bands at 30 k-points) on 16 vCPUs, summing to 1.7 min.", "Together these used 1.7 vCPU-hours."]}}